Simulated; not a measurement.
{"formula": "Ca2MgGe2", "space_group": "P4/mbm", "property": "optical response and colour of a metal", "method": {"name": "r²SCAN", "program": "dft", "known_error": "In our tests on 21 metals, its reflectance near 633 nm missed the measured one by 4 percentage points in the median, but by 19 to 28 in copper, TiN and AuAl₂, and in an earlier test by 38 in VN."}, "notes": ["The spectrum is that of independent particles, without local fields or spin–orbit coupling. The free electrons' damping isn't calculated, but taken as 0.1 eV. The transitions between bands are smeared by 0.1 eV, and their lifetimes, which would smooth peaks and dips, are left out.", "A reflectance is a flat surface's at normal incidence, and the colour is that of its mirror reflection in daylight. They and ε are means over polarisations. The film is free-standing and has that mean ε, and the sunlight is AM1.5G. The sphere is far smaller than the wavelength, and a value for a range is a mean over photon energy. The dip is the lowest clear local minimum from 390 to 750 nm, and its place is only rough.", "These are the figures of the magnetic order that is given, and can change much with that order. The plasma energy and colour can be far off if the moments are false.", "The lowest plasmon is taken as the first energy at which ε₁ rises through zero with an ε₂ under 2, or under 5 if that zero is sharp. The strongest peak of energy loss can lie far higher. Over 8 eV ε₁ often grazes zero, so the plasmon can be many eV wide, and another zero could have counted. Its energy hasn't been tested against measurement."], "caution": "The crystal's structure or ground state is in some doubt; see the notes after the results.", "values": {"unscreened_plasma_energy_of_free_electrons_eV": 2.94, "least_unscreened_plasma_energy_over_polarisations_eV": 2.85, "polarisation_of_plasmon_and_onset": "none, as they are those of the mean ε", "lowest_plasmon_eV": 13.22, "interband_onset_eV": null, "reflectance_percent": {"450 nm": 45, "550 nm": 38, "633 nm": 35, "650 nm": 38}, "permittivity_at_633_nm": {"ε1": 3.3, "ε2": 8.7}, "dip_in_reflectance": {"wavelength_nm": 610, "reflectance_percent": 33}, "interband_ε2": {"0.5 eV": 19, "0.75 eV": 16, "1 eV": 14, "1.25 eV": 18, "1.5 eV": 16, "2 eV": 8.3, "3 eV": 15, "5 eV": 5.1}, "colour_CIELAB": {"L*": 67, "a*": 0, "b*": -8, "C*": 8}, "sunlight_absorbed_by_an_opaque_piece_percent": 56, "daylight_through_a_10_nm_film_percent": 38, "width_of_hyperbolic_range_eV": 0.0, "absorption_of_a_small_sphere_in_water_um2_per_um3": {"400 to 700 nm": 13, "700 to 1350 nm": 7.4}, "mean_interband_ε2_from_800_to_2500_nm": 16}, "structure": {"cell": {"a": 7.281, "c": 4.535}, "sites": [["Ca", "4g", 0.1718, 0.6718, 0], ["Mg", "2b", 0, 0, 0.5], ["Ge", "4h", 0.3762, 0.8762, 0.5]], "relaxed_in": "r²SCAN", "starting_structure": "a calculated one from the Alexandria database"}, "ground_state": {"method": "r²SCAN", "program": "dft", "energy_above_hull_meV_per_atom": 88, "magnetic_order": "ferromagnetic"}, "notes_on_the_results": {"notes": ["The free electrons' plasma energy is 2.94 eV (2.8 across c and 3.1 along c). The mean ε₁ first rises through zero at 0.78 eV, but with an ε₂ of 17 that is too damped to count as a plasmon. The lowest zero that is sharp, or has little loss, is the plasmon at 13.22 eV.", "Up to 8 eV, the mean ε₂ of the transitions between bands has local peaks of 18 at 1.2 eV and 18 at 2.8 eV. It is already over 1 at 0.3 eV, the lowest energy that is looked at, so no onset is given. A clear window, in which it stays under 1 just above the plasmon, is looked for only where the plasmon lies under 5 eV.", "At 633 nm, by axis, ε is 2.1 + 10i across c and 5.8 + 5.6i along c. Depending on the polarisation, it reflects 39% across c and 26% along c, a contrast of 13 points.", "Between 0.5 and 5 eV, a small sphere of it in water absorbs with its most prominent peak at 1.92 eV, where its cross-section for each volume is 14 μm² per μm³ and ε is 0.96 + 11i for the polarisation that absorbs most. By 5 eV that cross-section has risen further, to 112. The sphere's plasmon needs ε₁ near −3.5 and a small ε₂.", "From 2.87 eV to 4.23 eV, ε₁ is negative for one polarisation and positive for another, and that is the widest of several such stretches. But to count as hyperbolic it has to be larger in size than ε₂ in both, and no such range is 0.05 eV wide. Within that stretch it comes nearest at 3.75 eV, where ε is −4.7 + 11i across c and 6.0 + 13i along c.", "The remaining notes are on the crystal's structure and ground state.", "DFT often gives a metal weak moments that the real one lacks, so this one's may not be real."]}, "run_times": {"this_property": ["r²SCAN single point with independent-particle optics (10 atoms, 350 k-points, 175-point k-mesh for the optics, 148 bands, k·p interpolation between the k-points, spin-polarised): 76 s on 16 vCPUs (Intel Xeon)."]}}